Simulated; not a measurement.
{"film": "amorphous Ga–Zn oxide (Ga:Zn = 1:5)", "defect": "one added H", "method": "Plane-wave PAW DFT in VASP 6.6.1, with the potentials In_d, Ga_d_GW, Zn, O and H, at 450 eV, in a periodic amorphous cell of about 72 metal atoms, made self-consistent at the one k-point (¼, ¼, ¼). Each run begins with a rough one in PBEsol, which in a charged cell gives a BRMIX warning, as it starts from neutral atoms. Every run is a single point at a structure that r²SCAN relaxed in our DFT code, in a cell that a learned potential had quenched. A defect's structure is a minimum from a search about one site. It needn't be the lowest there, nor its charge the stable one. The cell has one defect for about 100 O, and a uniform background cancels any charge. Its O are matched to the perfect film's by the least movement, which also names any vacant site, and a distance from the defect is from the nearest of that site and its H. r²SCAN and LAK are meta-GGAs, and HSE06 is a screened hybrid. A shift is a core electron's binding energy, as XPS sees it, less its element's mean in the perfect cell. An initial-state shift has no hole, and is that of the depth of r²SCAN's 1s level, for the metals too. A shift with the hole comes from the cost in total energy of taking an electron from one atom's O 1s, In 3d, Ga 2p or Zn 2p shell and out of the cell, while the valence electrons relax, without spin, and the atoms and the other core electrons are held. That cost less the 1s level's depth is set against its mean over eight O, or two atoms of that metal, drawn at random from the perfect cell, and the difference is added to the initial-state shift. A defect's cell is aligned with the perfect one on the levels of the half of the atoms that lie furthest from the defect. The atoms described are any hydroxyl's O, the nearest metal to any H on metal and, where electrons are trapped, the nearby metal or pair of metals whose spheres gain most s electrons in r²SCAN. Beside an H, those must also match the metals that hold the electrons in our DFT code. If that leaves no O or no metal, the most changed one is added, which is that within 4 Å whose 1s level the defect moves most, up or down. In, Ga and Zn count as bonded to O within 2.65, 2.35 and 2.5 Å, and to H within 2.45, 2.2 and 2.25, and H to O within 1.3.", "film's_making": "The film is modelled by 7 cubic, periodic and stoichiometric cells of 150 atoms, with no surface and no hydrogen of their own. A learned potential cooled each from a melt, at 30 K/ps from 1,900 to 700 K, at no pressure. Most compositions were cooled more slowly, but those like this one then tend to crystallise. 1 more of this film's cells was dropped for beginning to crystallise. r²SCAN relaxed the cells to zero pressure, though a cube keeps a shear stress of about 1 GPa, and aged them: it put a vacancy (neutral, and +2) or a proton at each O, or a hydride beside each metal atom, relaxed, undid that and relaxed again, and kept any form that was over 0.04 eV lower with no O–O or metal–metal bond. A wider search can still find lower ones. A sputtered or ALD film isn't made so, and its structure may differ.", "known_errors": "An initial-state shift can have the wrong sign beside a defect: in our first 450 or so defects, r²SCAN's hole added 0.4 to 1.0 eV at a hydroxyl, and took 0.3 to 1.0 eV from a metal with trapped electrons, 0.2 ± 0.1 from a hydride's metal and 0.1 ± 0.2 from an O beside a vacancy. Beside a charged defect that was alone, with no free carriers, the shifts would be roughly 0.2 eV higher for each positive charge and lower for each negative one, which can be 100% of them, and that isn't added. The few drawn atoms leave the zero of the shifts with a hole unsure by about 0.04 eV, or 8% of a shift of 0.5 eV. In five defects' cells, a cutoff of 600 eV or four k-points moved r²SCAN's shifts by at most 0.01 eV, or 2% of their mean size. Between gases, such shifts were within about 5% of those of PySCF with all electrons, though each metal had only two or three gases. No larger cell was tried, and no second code has repeated a film.", "lab_check": "Against hydroxyls' measured O 1s shifts in eight crystalline hydroxides and oxyhydroxides, r²SCAN's were 14% (0.16 eV) off on average, mostly too small, which passes our bar of 25%. LAK's and HSE06's were 12% off. In amorphous InGaZnO₄, ZnGa₂O₄ and ZnAl₂O₄, seven separations of O 1s from a metal's line, less the same in that metal's own oxide, were 92% (0.23 eV) off in r²SCAN, which misses that bar, though the sources themselves scatter by 0.1 to 0.3 eV. The shifts of metal–metal bonds in GaSe and InSe had the right sign and were 33% too small, but are too few for a test. No shift at a vacancy or a hydride was checked.", "series": "XPS shifts: added H atoms in amorphous Ga–Zn oxide (Ga:Zn = 1:5)", "cell": {"name": "cell 6, site 72", "atoms_with_no_defect": "Ga12 Zn60 O78", "side_Å": 12.24, "film's_density_g/cm³": 5.27}, "charge": "−1", "hydrogen_is": "H on metal", "atoms_within_4_Å_of_the_defect_or_described_below,_by_their_numbers_in_this_cell,_xyz_in_Å": "H 150: 0.00 0.00 0.00; Zn 62: -0.11 1.38 0.84; Zn 43: 1.56 -0.69 -0.15; Zn 28: -0.51 -0.55 -2.36; O 106: -1.69 -1.46 -1.18; O 133: 0.63 -0.62 2.59; O 149: 1.26 -1.65 -1.92; O 122: 2.72 0.95 -0.13; Ga 4: -2.88 -0.63 -0.13; Zn 71: -1.02 -1.48 2.34; O 119: 0.42 2.97 -0.27; O 139: -0.98 1.38 -2.53; O 72: -2.86 1.20 -0.21; O 82: 1.43 1.95 2.10; O 80: -1.58 2.07 1.96; O 101: 2.21 -2.26 0.80; O 144: -2.71 -1.28 1.56; O 130: -0.65 -3.26 1.32; Zn 59: -1.50 -3.25 -0.47; Zn 12: 2.18 2.80 -0.98; Ga 8: -2.62 1.82 -1.89; Ga 2: 3.18 1.26 1.77; Zn 15: 2.20 -1.77 2.77", "about_this_form": ["This form came from a search for H on metal, which usually isn't the lowest at this charge: in r²SCAN a hydroxyl beside a metal–metal bond is often lower.", "The film doesn't go back once this defect is undone, so its changes include a lasting rearrangement."], "atoms": [{"line": "O 1s of atom 106", "is": "the most changed O within 4 Å", "neighbours_(and_how_many_O_each_metal_has)": "Ga at 1.79 Å (4 O), Zn at 1.91 Å (4 O), Zn at 1.93 Å (4 O)", "from_the_defect_Å": 2.53, "in_the_perfect_film": "Ga at 1.93 Å (4 O), Zn at 1.99 Å (4 O), Zn at 2.06 Å (5 O), Zn at 2.16 Å (4 O)", "moved_from_there_Å": 1.89, "initial-state_shift_in_r²SCAN_eV": -0.84, "of_which_the_change_from_the_perfect_film_eV": -1.24, "shift_with_the_hole_eV": {"r²SCAN": -0.56, "LAK": -0.57, "HSE06": -0.61}}, {"line": "Zn 2p of atom 62", "is": "the nearest metal to an H on metal", "neighbours": "O at 1.97, 2.01 and 2.07 Å; H at 1.62 Å; nearest metal Zn at 2.82 Å", "from_the_defect_Å": 1.62, "in_the_perfect_film": "O at 1.98, 1.99, 2.01 and 2.07 Å; nearest metal Zn at 2.85 Å", "moved_from_there_Å": 0.19, "initial-state_shift_in_r²SCAN_eV": 0.3, "of_which_the_change_from_the_perfect_film_eV": 0.29, "shift_with_the_hole_eV": {"r²SCAN": 0.05, "LAK": 0.06, "HSE06": 0.0}}], "other_atoms_within_4_Å": {"columns": "the atom (and its neighbours), its distance from the defect in Å, its initial-state shift in r²SCAN, and the change in that from the perfect film, in eV", "rows": ["Zn 43 (3 O and 1 H, was 4 O) 1.71 0.47 0.30", "Zn 28 (4 O, was 5 O) 2.48 -0.38 -0.19", "O 133 (GaZn2) 2.73 -0.13 -0.18", "O 149 (GaZn3) 2.82 0.27 0.39", "O 122 (GaZn3) 2.89 -0.01 -0.13", "Ga 4 (4 O) 2.95 -0.72 -0.68", "Zn 71 (4 O) 2.95 -0.09 -0.01", "O 119 (Zn4) 3.01 -0.04 -0.08", "O 139 (GaZn2) 3.04 -0.41 0.13", "O 72 (Ga2Zn) 3.11 -0.22 -0.04", "O 82 (Ga2Zn2) 3.21 -0.37 -0.05", "O 80 (GaZn2) 3.26 -0.13 0.00", "O 101 (Zn4) 3.26 -0.09 -0.06", "O 144 (GaZn2) 3.38 -0.34 -0.23", "O 130 (Zn4) 3.58 -0.03 -0.23", "Zn 59 (4 O) 3.61 -0.53 -0.63", "Zn 12 (4 O) 3.68 0.45 -0.03", "Ga 8 (4 O) 3.70 -0.13 0.09", "Ga 2 (5 O) 3.85 0.12 -0.10", "Zn 15 (4 O) 3.96 0.23 -0.03"]}, "initial-state_shifts_in_r²SCAN_of_the_cell's_78_O": {"mean_change_from_the_perfect_film_of_the_12_within_4_Å_eV": -0.14, "greatest_eV": {"here": 0.94, "at_the_same_sites_in_the_perfect_film": 0.97}, "number_over_+0.8_eV": {"here": 1, "at_the_same_sites_in_the_perfect_film": 1}}, "rough_addition_to_the_shifts_beside_the_defect_if_it_were_alone,_with_no_background_or_free_carriers,_as_a_point_charge_in_the_film's_calculated_static_permittivity_eV": -0.25, "mean_seconds_for_one_hole_on_16_vCPUs,_with_the_last_two_starting_from_r²SCAN's_orbitals": {"the start in PBEsol": 132, "r²SCAN": 220, "LAK": 232, "HSE06": 1728}, "run_times": ["r²SCAN ground state, with core levels and field gradients, in VASP, 2 runs (150 to 151 atoms): 393 to 452 s each on 16 vCPUs (AMD EPYC, Intel Xeon).", "single points with a core hole in r²SCAN, then LAK, then HSE06, in VASP, 2 runs (151 atoms): 2,095 to 2,529 s each on 16 vCPUs (Intel Xeon).", "LAK ground state, with core levels and field gradients, in VASP (151 atoms): 381 s on 16 vCPUs (AMD EPYC).", "HSE06 ground state, with core levels and field gradients, in VASP (151 atoms): 2,591 s on 16 vCPUs (AMD EPYC)."]}